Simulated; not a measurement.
{"formula": "Ba6InGa", "space_group": "I4/mmm", "property": "relaxed structure and formation energy", "method": {"name": "r²SCAN", "program": "dft", "known_error": "On alloys and other crystals with few anions or none in our tests, it missed measured formation enthalpies by 0.05 eV per atom and volumes by 1.5% on average. Its competing phases and elements may have used any of our builds. Put on one zero, their energies agreed within 0.13 meV per atom in nine of ten, but about one magnetic run in fifty ended in another state."}, "notes": ["A learned potential took the relaxation's first steps, and DFT finished it. No distortion of lower symmetry was looked for, except any that an order of spins or orbitals brings, so the crystal may be unstable against one.", "The hull is built from a list of measured and predicted phases of these elements, in the same method. Most of those were relaxed by a learned potential and then loosely by DFT, which in a few left the potential's cell as it was.", "The states at the Fermi level are averaged over about 0.1 eV.", "A label such as Ba1 counts that element's sites, in the structure's order.", "The formation energy is relative to bcc Ba, tetragonal In and α-Ga.", "Our list of phases has no other structure of this formula, so none was compared."], "caution": "Some of these results are doubtful; see the notes after them.", "values": {"formation_energy_eV_per_atom": -0.263, "energy_above_hull_meV_per_atom": 38, "cohesive_energy_eV_per_atom": 2.45, "band_gap_eV": 0.0, "states_at_fermi_level_per_eV_per_atom": 0.5, "unenhanced_sommerfeld_coefficient_mJ_per_K2_per_mol_of_atoms": 1.19, "density_g_per_cm3": 4.06, "volume_Å3_per_atom": 51.53, "magnetic_order": "antiferromagnetic", "kind_of_order_is_decided_in_this_method": true, "net_moment_μB_per_formula_unit": 0.0, "dimensions_of_bonding": 3, "is_polar": false, "nearest_neighbours_Å": {"Ba–Ga": 3.58, "Ba–In": 3.58, "Ba–Ba": 3.95}, "neighbours": {"Ba1": "12 Ba (4 at 4.23, 4 at 4.82 and 4 at 4.85 Å) [distorted cuboctahedron]", "Ba2": "2 In at 3.58 Å, 2 Ga at 3.58 Å and 9 Ba (5 at 3.95 to 4.23 and 4 at 4.82 to 4.85 Å)", "In": "8 Ba at 3.58 Å [cube]", "Ga": "8 Ba at 3.58 Å [cube]"}, "lowest_mixture_of_other_formulas": [{"formula": "Ba28In11", "space_group": "Imm2", "share_of_atoms": 0.443, "formation_energy_eV_per_atom": -0.395, "structure_is_by_analogy": true}, {"formula": "Ba", "share_of_atoms": 0.289}, {"formula": "Ba8Ga7", "space_group": "P2_13", "share_of_atoms": 0.268, "formation_energy_eV_per_atom": -0.468, "structure_is_from": "the Materials Project"}], "energy_above_that_mixture_meV_per_atom": 38}, "structure": {"cell": {"a": 5.976, "c": 23.086}, "sites": [["Ba", "4e", 0, 0, 0.2492], ["Ba", "8g", 0, 0.5, 0.0855], ["In", "2a", 0, 0, 0], ["Ga", "2b", 0, 0, 0.5]], "relaxed_in": "r²SCAN", "before_relaxation": {"source": "a calculated one from the Alexandria database", "space_group": "I4/mmm", "cell": {"a": 6.054, "c": 21.929}, "sites": [["Ba", "4e", 0, 0, 0.2492], ["Ba", "8g", 0, 0.5, 0.089], ["In", "2a", 0, 0, 0], ["Ga", "2b", 0, 0, 0.5]]}}, "notes_on_the_results": {"notes": ["DFT often gives a metal weak moments that the real one lacks, so this one's may not be real."]}, "run_times": {"relaxation_and_ground_state": ["The learned potential PET-MAD, first guess at the structure, which DFT may not use (8 atoms): 13 s on 4 vCPUs (AMD EPYC).", "r²SCAN single point, 4 runs: from 10 s (8 atoms, 72 k-points, light settings) to 34 s (16 atoms, 36 k-points, spin-polarised, light settings) on 4 vCPUs (AMD EPYC), summing to 78 s.", "r²SCAN single point, 2 runs (16 atoms, 36 k-points, spin-polarised, light settings): 26 s each on 16 vCPUs (AMD EPYC).", "r²SCAN relaxation, 4 runs (spin-polarised): from 21 s (8 atoms, 100 k-points, 5 steps) to 39 s (16 atoms, 50 k-points, 6 steps) on 16 vCPUs (AMD EPYC), summing to 2.3 min.", "r²SCAN single point with band energies (16 atoms, 144 k-points, bands at 40 k-points, spin-polarised): 45 s on 16 vCPUs (AMD EPYC).", "Together these used 68 vCPU-minutes."]}}